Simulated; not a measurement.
{"formula": "Ag2Cr2VS6", "space_group": "C2/m", "property": "electric field gradients and quadrupole couplings", "method": {"name": "r²SCAN", "program": "dft", "known_error": "In our tests on 74 crystals, none a known magnet or with a U, 83 quadrupole couplings lay typically 10% from the measured ones, but small ones can be far off, and in four salts with nearly degenerate d orbitals Fe's Mössbauer splittings were mostly 1.6 to 3 times too large."}, "notes": ["The gradients are for atoms at rest. Vzz is the tensor's principal value of largest size. A coupling is the size of eQVzz/h, for the isotope's tabulated quadrupole moment Q (Stone, IAEA, INDC(NDS)-0833, 2021). A site's number counts its element's sites in the structure's order.", "The gradients are those of the magnetic state, whose order, uneven filling of the orbitals or slight distortion can give a site a gradient or an asymmetry that the structure's symmetry forbids. Where it makes a site's atoms differ, the largest is given. An NQR line leaves out the hyperfine field of that order, which would split it.", "The remaining notes are on the crystal's structure and ground state.", "r²SCAN can choose the wrong magnetic order, or give one to a crystal that really has none."], "caution": "Some of these results are doubtful; see the notes after them.", "structure": {"cell": {"a": 14.239, "b": 10.538, "c": 5.892, "beta": 87.05}, "sites": [["Ag", "4g", 0, 0.1762, 0], ["Ag", "4h", 0, 0.3508, 0.5], ["Cr", "8j", 0.2478, 0.1585, 0.7515], ["V", "4i", 0.2445, 0, 0.2914], ["S", "4i", 0.1441, 0, 0.6049], ["S", "4i", 0.3367, 0, 0.9172], ["S", "8j", 0.1594, 0.1702, 0.1047], ["S", "8j", 0.1586, 0.3338, 0.5971]], "relaxed_in": "r²SCAN", "starting_structure": "a calculated one from the Alexandria database"}, "values": {"sites": {"Ag1": {"Vzz_1e21_V_per_m2": -19.5, "asymmetry": 0.11}, "Ag2": {"Vzz_1e21_V_per_m2": -19.8, "asymmetry": 0.07}, "Cr": {"Vzz_1e21_V_per_m2": 1.9, "asymmetry": 0.68, "isotope": "53Cr", "quadrupole_coupling_size_MHz": 6.91, "highest_NQR_line_MHz": 3.71}, "V": {"Vzz_1e21_V_per_m2": 5.36, "asymmetry": 0.09, "Vzz_axis": "towards a neighbouring S", "isotope": "51V", "quadrupole_coupling_size_MHz": 6.74, "highest_NQR_line_MHz": 1.44}, "S1": {"Vzz_1e21_V_per_m2": -4.04, "asymmetry": 0.19, "isotope": "33S", "quadrupole_coupling_size_MHz": 6.77, "highest_NQR_line_MHz": 3.41}, "S2": {"Vzz_1e21_V_per_m2": -2.29, "asymmetry": 0.34, "isotope": "33S", "quadrupole_coupling_size_MHz": 3.85, "highest_NQR_line_MHz": 1.96}, "S3": {"Vzz_1e21_V_per_m2": 2.68, "asymmetry": 0.85, "isotope": "33S", "quadrupole_coupling_size_MHz": 4.5, "highest_NQR_line_MHz": 2.51}, "S4": {"Vzz_1e21_V_per_m2": -2.87, "asymmetry": 0.69, "isotope": "33S", "quadrupole_coupling_size_MHz": 4.82, "highest_NQR_line_MHz": 2.59}}}, "ground_state": {"method": "r²SCAN", "program": "dft", "energy_above_hull_meV_per_atom": 46, "magnetic_order": "ferromagnetic", "kind_of_order_is_decided_in_this_method": false}, "notes_on_the_results": {"notes": ["By Löwdin's projections, V's d orbitals hold 3.61 electrons, and dxy + dx²−y² − (dxz + dyz)/2 − dz² is +0.38, with z along the axis of Vzz. These counts move charge from anions to cations, so they compare only between sites with like neighbours, and to about 0.03 electron. A positive imbalance makes Vzz more positive, but uneven p orbitals, which aren't counted, often outweigh it.", "Where the asymmetry is near 1, Vzz's sign and axis say little.", "The remaining notes are on the crystal's structure and ground state.", "The crystal's relaxation began in space group C2/m with 11 atoms in the primitive cell, and didn't keep that symmetry.", "The magnetic order is undecided, since an order that lay near or below parallel spins in rougher runs has no final run on this structure.", "Without a U, the gap in r²SCAN of a compound with moments on an open d shell can be several times too narrow."]}, "run_times": {"this_property": ["r²SCAN single point with electric field gradients (44 atoms, 120 k-points, spin-polarised): 5.1 min on 16 vCPUs (AMD EPYC).", "r²SCAN single point (44 atoms, 120 k-points, spin-polarised): 4.7 min on 16 vCPUs (AMD EPYC).", "Together these used 2.6 vCPU-hours."]}}